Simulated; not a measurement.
{"material": "amorphous Zr₆₂Nb₃₈ oxide", "family": "optical oxide films and glasses", "design": {"base": "Zr", "second": "Nb", "second_percent": 38, "third": null, "third_percent": 0, "fourth": null, "fourth_percent": 0}, "nominal_atomic_percent": {"Nb": 11.91, "O": 68.65, "Zr": 19.44}, "method": "One cell of this glass, which learned potentials quenched from the melt and DFT then relaxed. One cell's values scatter about the glass's. Springs kept the hot anions from pairing. So fast a quench leaves more disorder than a real glass has, and the composition may really crystallise or unmix. VASP then calculated the cells in r²SCAN+rVV10 at one k-point, without spin. A cell counts as relaxed if no force is over 0.15 eV/Å. A learned potential proposes how the ions follow a strain or a field, and directions in which it slides are pinned. That can leave one cell's modulus a fifth too high. The moduli are Voigt's averages, an upper bound. Neighbours are counted within 1.32 times the cation's usual distance to its three nearest anions, and their means are over the cations. The mean bond length averages each kind of bond's median. The formation energy is from the elements' crystals and molecules, whose runs had their own cutoff and k-meshes, with no correction. The electrons' responses are plain r²SCAN's. The spectrum is of independent electrons on a finer mesh, with the empty bands raised by HSE06's shift. Tauc's line is fitted where α is 30,000 to 200,000 per cm, and no gap is given where it ends well below the cells' lowest transitions. The index is at 633 nm, from ε∞ in a finite field, with that spectrum's dispersion.", "check_against_measurements": {"summary": "Against measurements on dense films and bulk glasses of oxides and oxynitrides, this method's mean error, and its root-mean-square error in a change, were: density 1% low and 5% (45 cases); Young's modulus 18% low and 21% (29 cases); index 1% high and 3% (34 cases); dielectric constant κ 3% low and 37% (76 cases); Tauc gap 13% low and 23% (31 cases, and 1 with no value). Over amorphous materials of all sorts, they were 1% high and 2% for 50 bond lengths, and 1% high and 13% for 53 coordination numbers. No formation energy or thermal conductivity was compared.", "properties": {"density": {"bar": "met", "least_change_taken_as_resolved": "12%"}, "Young's modulus": {"bar": "missed, with an error in a change of 21% (23% among films), against a bar of 11% and 64% for predicting no change", "least_change_taken_as_resolved": "26%"}, "refractive index": {"bar": "missed, with an error in a change of 4.1% among films, against a bar of 3.5% and 19% for predicting no change", "least_change_taken_as_resolved": "7%"}, "dielectric constant κ": {"bar": "missed, with an error in a change of 37% (45% among films), against a bar of 15% and 90% for predicting no change", "least_change_taken_as_resolved": "57%"}, "Tauc gap": {"bar": "missed, with an error in a change of 23%, against a bar of 9% and 39% for predicting no change", "least_change_taken_as_resolved": "26%"}, "mean bond length": {"bar": "missed, with an error in a change of 2.7% among films, against a bar of 2% and 22% for predicting no change", "least_change_taken_as_resolved": "4%"}, "mean coordination number": {"bar": "missed, with an error in a change of 13% (15% among films), against a bar of 10% and 69% for predicting no change", "least_change_taken_as_resolved": "17%"}}}, "known_limit": "In the comparison with measurements, five of nine films with much La or Zr had a calculated κ of 1.6 to 1.8 times the measured one, though two of LaLuO₃ had a third too little. So a rise in κ that comes from adding either may not be real.", "atoms_in_the_cell": {"Nb": 12, "O": 70, "Zr": 20}, "density_g_per_cm3": 4.963, "youngs_modulus_gpa": 105.778, "mean_coordination": 6.0, "mean_bond_length_angstrom": 2.061, "formation_energy_ev_per_atom": -3.308, "static_dielectric_constant": 20.741, "refractive_index": 2.177, "tauc_gap_ev": 4.227, "bulk_modulus_gpa": 90.775, "shear_modulus_gpa": 40.504, "electronic_dielectric_constant": 4.538, "hse06_gap_between_levels_at_gamma_ev": 3.866, "failures": [], "structure_from_the_learned_potential": {"cubic_cell_side_angstrom": 11.087, "positions_angstrom": {"Nb": [[7.405, 6.803, 2.245], [1.813, 9.694, 7.327], [2.754, 2.62, 7.509], [0.389, 6.769, 6.243], [1.212, 9.404, 1.724], [10.304, 2.07, 3.711], [2.968, 7.314, 3.438], [5.726, 2.272, 9.792], [9.671, 9.582, 7.716], [9.905, 9.522, 4.417], [0.875, 6.143, 0.122], [2.728, 0.033, 10.019]], "O": [[3.533, 2.991, 9.215], [6.634, 0.586, 7.271], [6.186, 10.079, 4.691], [0.012, 10.315, 3.189], [3.381, 8.503, 1.855], [9.013, 5.86, 2.598], [4.428, 5.195, 10.852], [6.137, 3.478, 8.453], [4.031, 1.98, 6.395], [2.17, 0.075, 2.258], [8.661, 9.844, 6.089], [8.187, 2.372, 2.732], [10.43, 7.75, 4.415], [2.831, 4.456, 7.253], [5.017, 8.657, 9.923], [5.068, 2.848, 3.072], [6.422, 4.956, 2.331], [2.833, 2.9, 1.707], [5.127, 2.545, 0.475], [5.62, 10.867, 2.195], [9.75, 0.637, 10.422], [8.347, 0.119, 1.465], [8.665, 4.876, 7.768], [10.295, 6.138, 10.459], [1.863, 9.822, 11.057], [8.419, 9.426, 3.366], [1.382, 1.433, 10.566], [1.532, 6.395, 4.515], [2.929, 9.638, 8.817], [5.776, 7.328, 1.093], [7.594, 3.34, 10.731], [3.99, 0.023, 0.372], [6.613, 4.444, 5.547], [6.758, 9.873, 10.976], [1.951, 0.786, 8.235], [10.721, 3.828, 3.638], [9.956, 3.07, 8.788], [5.36, 9.546, 7.104], [10.101, 3.476, 0.194], [8.373, 9.462, 9.044], [3.48, 5.731, 2.553], [8.284, 7.997, 1.078], [1.542, 4.395, 10.472], [10.308, 5.463, 5.399], [3.823, 0.601, 4.103], [6.886, 7.122, 6.842], [10.711, 1.735, 1.896], [4.631, 0.612, 9.137], [0.782, 2.673, 7.225], [1.893, 7.903, 6.887], [1.91, 8.949, 3.738], [9.2, 2.74, 5.629], [3.016, 10.459, 6.083], [9.165, 0.518, 4.394], [4.835, 5.997, 8.408], [0.755, 4.924, 1.696], [6.876, 7.433, 3.846], [9.643, 0.561, 7.604], [6.663, 1.487, 4.783], [10.666, 9.365, 0.859], [10.195, 7.847, 7.204], [7.055, 0.991, 9.844], [0.352, 10.086, 5.907], [0.224, 10.015, 8.61], [7.354, 5.968, 9.693], [0.775, 1.53, 4.534], [0.506, 5.526, 7.558], [4.227, 7.557, 4.745], [2.159, 6.792, 10.024], [0.972, 7.348, 1.791]], "Zr": [[10.288, 3.954, 6.884], [10.869, 5.834, 3.318], [8.789, 1.974, 0.598], [6.157, 10.307, 8.97], [1.888, 10.92, 4.339], [8.8, 9.766, 0.15], [5.047, 0.233, 5.888], [5.631, 6.73, 10.156], [8.259, 1.004, 6.201], [0.982, 2.992, 0.866], [6.781, 3.454, 3.846], [7.322, 0.093, 3.236], [5.06, 9.307, 0.876], [5.951, 8.241, 5.584], [3.109, 5.136, 9.15], [11.004, 1.331, 8.938], [6.679, 5.213, 7.388], [8.942, 4.598, 9.864], [4.537, 4.306, 1.622], [3.988, 1.172, 2.165]]}}, "structure_relaxed_by_dft": {"cubic_cell_side_angstrom": 11.074, "positions_angstrom": {"Nb": [[7.396, 6.777, 2.226], [1.801, 9.664, 7.32], [2.739, 2.603, 7.504], [0.409, 6.761, 6.217], [1.19, 9.412, 1.742], [10.307, 2.084, 3.741], [2.968, 7.305, 3.428], [5.726, 2.271, 9.784], [9.65, 9.55, 7.711], [9.885, 9.513, 4.429], [0.881, 6.154, 0.101], [2.723, 0.042, 10.005]], "O": [[3.545, 2.98, 9.19], [6.622, 0.599, 7.26], [6.192, 10.08, 4.679], [0.019, 10.339, 3.216], [3.36, 8.499, 1.855], [8.993, 5.808, 2.609], [4.439, 5.173, 10.816], [6.176, 3.501, 8.476], [4.033, 1.985, 6.392], [2.158, 0.103, 2.273], [8.629, 9.816, 6.082], [8.225, 2.385, 2.748], [10.435, 7.745, 4.414], [2.801, 4.442, 7.236], [4.99, 8.665, 9.916], [5.078, 2.838, 3.058], [6.405, 4.944, 2.325], [2.843, 2.911, 1.711], [5.109, 2.514, 0.475], [5.62, 10.842, 2.19], [9.722, 0.611, 10.415], [8.321, 0.119, 1.464], [8.656, 4.921, 7.754], [10.29, 6.11, 10.424], [1.812, 9.85, 11.069], [8.417, 9.414, 3.359], [1.383, 1.451, 10.533], [1.545, 6.381, 4.494], [2.895, 9.615, 8.836], [5.75, 7.311, 1.095], [7.591, 3.314, 10.776], [3.972, 0.012, 0.382], [6.582, 4.446, 5.54], [6.748, 9.85, 10.972], [1.925, 0.763, 8.203], [10.8, 3.817, 3.619], [9.797, 3.002, 8.709], [5.357, 9.533, 7.086], [10.136, 3.432, 0.104], [8.335, 9.443, 9.023], [3.454, 5.738, 2.506], [8.264, 7.972, 1.071], [1.566, 4.406, 10.457], [10.326, 5.446, 5.369], [3.838, 0.585, 4.099], [6.923, 7.126, 6.825], [10.706, 1.74, 1.905], [4.612, 0.606, 9.132], [0.75, 2.693, 7.3], [1.92, 7.873, 6.848], [1.904, 8.946, 3.749], [9.204, 2.759, 5.577], [3.017, 10.448, 6.104], [9.154, 0.514, 4.412], [4.843, 6.0, 8.378], [0.73, 4.92, 1.653], [6.87, 7.435, 3.819], [9.649, 0.522, 7.57], [6.663, 1.501, 4.777], [10.614, 9.33, 0.914], [10.192, 7.839, 7.173], [7.039, 0.974, 9.805], [0.343, 10.069, 5.929], [0.211, 9.97, 8.621], [7.352, 5.967, 9.724], [0.778, 1.532, 4.589], [0.489, 5.529, 7.56], [4.24, 7.558, 4.725], [2.177, 6.798, 9.988], [0.98, 7.333, 1.797]], "Zr": [[10.262, 3.979, 6.883], [10.861, 5.838, 3.293], [8.814, 1.974, 0.646], [6.149, 10.285, 8.956], [1.894, 10.913, 4.351], [8.778, 9.758, 0.135], [5.032, 0.243, 5.879], [5.622, 6.734, 10.14], [8.25, 1.027, 6.207], [0.993, 2.991, 0.872], [6.787, 3.453, 3.844], [7.316, 0.093, 3.24], [5.041, 9.294, 0.887], [5.97, 8.241, 5.567], [3.108, 5.139, 9.123], [10.961, 1.327, 8.927], [6.67, 5.227, 7.37], [8.912, 4.575, 9.842], [4.525, 4.3, 1.608], [3.991, 1.173, 2.161]]}}, "run_times": ["melt and quench on the learned potential PET-MAD-S 1.6 (99 atoms): 7,568 s on 4 vCPUs (AMD EPYC).", "r²SCAN+rVV10 relaxation in VASP, 6 runs (99 to 102 atoms): 225 to 1,667 s each on 16 vCPUs (AMD EPYC, Intel Xeon).", "r²SCAN response to a field in VASP, 4 runs (99 to 102 atoms): 1,734 to 5,115 s each on 16 vCPUs (AMD EPYC, Intel Xeon).", "r²SCAN+rVV10 force constants in VASP, 4 runs (99 to 102 atoms): 454 to 803 s each on 16 vCPUs (AMD EPYC).", "r²SCAN+rVV10 elastic constants in VASP, 6 runs (99 to 102 atoms): 797 to 1,280 s each on 16 vCPUs (AMD EPYC, Intel Xeon).", "HSE06 levels in VASP, 4 runs (99 to 102 atoms): 260 to 459 s each on 16 vCPUs (AMD EPYC, Intel Xeon).", "r²SCAN optical spectrum in VASP, 4 runs (99 to 102 atoms): 597 to 1,037 s each on 16 vCPUs (AMD EPYC, Intel Xeon).", "melt and quench on the learned potential PET-MAD-S 1.6 (with VASP's single points, to correct its pressure), 5 runs (99 to 102 atoms): 5,696 to 11,349 s each on 4 vCPUs (AMD EPYC).", "r²SCAN response to a field in VASP (again, by damped steps, as the Born charges had missed their sum rule) (102 atoms): 5,321 s on 16 vCPUs (AMD EPYC)."]}